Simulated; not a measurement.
{"material": "amorphous Si₀.₇Mg₀.₃O₁.₇ on GaN", "family": "amorphous insulators on GaN and silicon carbide", "design": {"channel": "GaN", "host": "Si", "guest": "Mg", "share": 0.3, "nitrogen": 0}, "what": "one cell of amorphous Si₀.₇Mg₀.₃O₁.₇", "formula": "Mg13O75Si31", "method": "Quenched from the melt with the learned potential PET-MAD, which also gave the vibrations, and relaxed with its cell in r²SCAN (our DFT code). The gap with vibrations is from one snapshot, so its difference from the gap at rest is noisy. A gap is at Γ. It passes over one filled level for every 20 anions, and up to as many empty ones that are spread over fewer than ten atoms. The optical permittivity is from r²SCAN in VASP.", "check_against_measurements": {"summary": "Barriers for holes were compared with 18 photoemission values from three groups, mostly of simple oxides on GaN. A change of insulator within one group's values was 0.63 eV off, against 1.03 eV for predicting no change, but among the metal oxides alone it was hardly better than predicting no change. Barriers for electrons failed the same check (1.6 eV off, no better than no change), and oxynitrides, the interface's own dipole and the other properties are unchecked.", "properties": {"barrier for holes": {"bar": "missed, with an error in a change of 0.63 eV, where 0.5 was allowed and predicting no change gives 1.03", "least_change_taken_as_resolved": "0.65 eV"}}, "failed": {"barrier for electrons": "an error in a change of 1.63 eV, against a bar of 0.50 and 1.60 for predicting no change"}}, "known_limit": "Against 12 measured cases on GaN and SiC, ten of this method's conduction edges were within about 0.8 eV, as often high as low. MgO's was about 3 eV too low, and that of an oxide of Al and Ti 1.5 eV too high. So a change in the barrier for electrons between insulators was no better than predicting none.", "caveats": ["By our own rule, a cell is partly crystallised if its cations' strongest Bragg peak is over half a perfect crystal's. Glassy ones have 0.15 to 0.4 of it, and some lie between.", "The hybrid's gaps of these glasses can miss those of real films by about 2 eV either way. Silica's is 9.9 eV against a measured 8.9 (Afanas'ev and Stesmans, 2000), and MgO's barriers on GaN are 2.3 eV for holes and 0.1 for electrons, against a measured 1.2 and 2.8 (Supardan and colleagues, 2019)."], "quench_ps": 14.7, "partly_crystallised": false, "density_g_cm3": 2.385, "optical_permittivity_zz": 2.257, "gap_ev": {"r2scan": 4.798, "hse06": 5.893, "dielectric_dependent_pbe0": 8.581, "dielectric_dependent_pbe0_with_vibrations": 8.368}, "cations": {"Mg": {"anions_around": 4.538, "median_bond_angstrom": 2.015}, "Si": {"anions_around": 4.0, "median_bond_angstrom": 1.621}}, "largest_force_left_ev_angstrom": 0.018, "structure_from_learned_potential": {"lattice_angstrom": [[11.826, 0.0, 0.0], [0.0, 11.826, 0.0], [0.0, 0.0, 11.826]], "sites_fractional": [["O", 0.4492, 0.5785, 0.3219], ["O", 0.0003, 0.0892, 0.6505], ["O", 0.755, 0.7378, 0.4693], ["O", 0.4291, 0.2644, 0.777], ["Si", 0.3717, 0.8081, 0.7422], ["Si", 0.1176, 0.7801, 0.6996], ["Mg", 0.6506, 0.5231, 0.099], ["Si", 0.8172, 0.6182, 0.4538], ["O", 0.2499, 0.0275, 0.4111], ["O", 0.1599, 0.5667, 0.3366], ["O", 0.0361, 0.9943, 0.4442], ["Si", 0.7129, 0.0918, 0.9495], ["Si", 0.9415, 0.6289, 0.2282], ["O", 0.0599, 0.4866, 0.5268], ["Mg", 0.7889, 0.0381, 0.2036], ["Si", 0.7772, 0.8587, 0.8747], ["Mg", 0.9413, 0.0907, 0.8184], ["O", 0.3691, 0.3688, 0.2978], ["O", 0.2857, 0.4474, 0.4932], ["Mg", 0.1331, 0.3289, 0.9966], ["O", 0.0367, 0.7331, 0.2156], ["Si", 0.131, 0.0162, 0.3478], ["O", 0.4216, 0.0601, 0.8766], ["Si", 0.4635, 0.4019, 0.7959], ["O", 0.2637, 0.0081, 0.0085], ["O", 0.4538, 0.0329, 0.4953], ["Si", 0.017, 0.2306, 0.6341], ["O", 0.0639, 0.3089, 0.1498], ["O", 0.775, 0.3055, 0.3802], ["O", 0.801, 0.403, 0.8183], ["O", 0.8908, 0.1839, 0.1818], ["O", 0.7394, 0.9924, 0.3684], ["O", 0.6939, 0.9668, 0.8939], ["Si", 0.9356, 0.3797, 0.8241], ["O", 0.4493, 0.657, 0.5256], ["O", 0.2503, 0.7966, 0.6787], ["O", 0.1952, 0.2044, 0.8953], ["O", 0.8282, 0.6825, 0.1763], ["O", 0.1345, 0.9062, 0.2607], ["Si", 0.0275, 0.868, 0.1738], ["Si", 0.731, 0.7565, 0.1126], ["Si", 0.5022, 0.1455, 0.8103], ["O", 0.6811, 0.0999, 0.0827], ["Si", 0.3821, 0.9548, 0.9597], ["O", 0.6204, 0.6128, 0.6517], ["O", 0.7467, 0.1436, 0.5355], ["O", 0.6427, 0.9398, 0.5634], ["O", 0.9921, 0.5179, 0.1721], ["Si", 0.7931, 0.2719, 0.5133], ["O", 0.0611, 0.8602, 0.0398], ["Si", 0.519, 0.99, 0.6067], ["Si", 0.0246, 0.1794, 0.1738], ["Si", 0.166, 0.0887, 0.9626], ["O", 0.9224, 0.6221, 0.366], ["O", 0.7287, 0.5236, 0.4118], ["O", 0.2917, 0.0834, 0.6346], ["O", 0.9818, 0.3798, 0.9501], ["O", 0.8669, 0.5798, 0.5819], ["Si", 0.3276, 0.0902, 0.5061], ["Mg", 0.1763, 0.7296, 0.313], ["O", 0.6768, 0.3536, 0.0194], ["Si", 0.996, 0.5515, 0.6272], ["O", 0.1624, 0.354, 0.366], ["Si", 0.6967, 0.428, 0.9087], ["O", 0.3383, 0.2215, 0.4617], ["O", 0.1429, 0.2702, 0.6337], ["O", 0.4389, 0.4773, 0.6837], ["O", 0.6073, 0.1724, 0.8932], ["O", 0.83, 0.144, 0.9149], ["Si", 0.2965, 0.3364, 0.4089], ["O", 0.7718, 0.4476, 0.203], ["O", 0.5996, 0.4094, 0.808], ["O", 0.4681, 0.4746, 0.1271], ["Si", 0.9878, 0.9771, 0.5689], ["Mg", 0.5788, 0.2295, 0.0604], ["O", 0.9317, 0.2673, 0.5347], ["O", 0.3517, 0.8554, 0.8677], ["Mg", 0.1415, 0.4441, 0.2086], ["O", 0.0763, 0.1153, 0.0611], ["O", 0.6949, 0.8675, 0.1861], ["O", 0.4248, 0.2706, 0.0534], ["O", 0.05, 0.8769, 0.633], ["O", 0.0888, 0.7874, 0.8335], ["Si", 0.484, 0.6057, 0.6475], ["Mg", 0.2569, 0.2069, 0.7328], ["O", 0.9081, 0.9171, 0.8688], ["Si", 0.4352, 0.6979, 0.3929], ["Mg", 0.6858, 0.8355, 0.3507], ["Mg", 0.7136, 0.4814, 0.6821], ["Mg", 0.6915, 0.7661, 0.6226], ["O", 0.8548, 0.9507, 0.5611], ["O", 0.9202, 0.939, 0.1964], ["O", 0.4275, 0.6841, 0.7455], ["Si", 0.7477, 0.0134, 0.5004], ["Mg", 0.9013, 0.3741, 0.1208], ["O", 0.7064, 0.554, 0.9479], ["O", 0.4002, 0.4429, 0.9095], ["Si", 0.4672, 0.4586, 0.2661], ["O", 0.6152, 0.684, 0.1198], ["O", 0.0964, 0.1271, 0.2792], ["O", 0.9879, 0.4759, 0.7397], ["O", 0.7557, 0.7935, 0.7626], ["O", 0.5312, 0.7822, 0.3414], ["Mg", 0.5258, 0.8192, 0.1715], ["Si", 0.3815, 0.3968, 0.0416], ["O", 0.5454, 0.0929, 0.6927], ["O", 0.4605, 0.8846, 0.6698], ["O", 0.2499, 0.4213, 0.0735], ["Si", 0.1608, 0.4779, 0.4383], ["O", 0.4569, 0.9113, 0.0598], ["O", 0.5845, 0.398, 0.3005], ["Si", 0.0362, 0.8866, 0.9096], ["Si", 0.7197, 0.4174, 0.3239], ["O", 0.9617, 0.258, 0.7611], ["O", 0.7829, 0.7875, 0.9906], ["O", 0.0899, 0.0114, 0.8726], ["O", 0.3162, 0.7543, 0.3729], ["O", 0.7303, 0.3561, 0.5923], ["O", 0.0708, 0.6617, 0.6524]]}, "structure_after_r2scan": {"lattice_angstrom": [[12.002, 0.076, 0.056], [0.076, 11.914, 0.271], [0.056, 0.271, 11.626]], "sites_fractional": [["O", 0.4309, 0.5926, 0.3101], ["O", 0.9863, 0.0911, 0.6469], ["O", 0.7574, 0.7362, 0.4681], ["O", 0.4334, 0.2605, 0.771], ["Si", 0.3681, 0.8033, 0.742], ["Si", 0.1165, 0.7825, 0.7022], ["Mg", 0.6526, 0.517, 0.1018], ["Si", 0.8229, 0.6193, 0.4545], ["O", 0.2514, 0.0231, 0.4155], ["O", 0.1689, 0.5697, 0.3361], ["O", 0.0353, 0.0053, 0.4421], ["Si", 0.7094, 0.0883, 0.9504], ["Si", 0.9516, 0.6346, 0.2316], ["O", 0.0693, 0.4942, 0.5323], ["Mg", 0.7922, 0.0345, 0.2049], ["Si", 0.7812, 0.8602, 0.8741], ["Mg", 0.935, 0.0935, 0.8174], ["O", 0.3889, 0.3728, 0.3108], ["O", 0.2883, 0.4419, 0.5014], ["Mg", 0.1306, 0.3157, 0.9994], ["O", 0.0453, 0.7358, 0.2196], ["Si", 0.1358, 0.018, 0.349], ["O", 0.4195, 0.0552, 0.8757], ["Si", 0.4653, 0.3942, 0.7945], ["O", 0.2573, 0.0047, 0.004], ["O", 0.4542, 0.0322, 0.4945], ["Si", 0.0072, 0.2308, 0.626], ["O", 0.053, 0.3155, 0.1594], ["O", 0.7536, 0.3076, 0.3785], ["O", 0.7996, 0.3982, 0.8203], ["O", 0.8973, 0.164, 0.1915], ["O", 0.7325, 0.9915, 0.3658], ["O", 0.696, 0.9643, 0.8976], ["Si", 0.933, 0.3759, 0.8241], ["O", 0.4535, 0.6517, 0.5229], ["O", 0.2482, 0.7916, 0.6788], ["O", 0.1998, 0.2061, 0.8831], ["O", 0.8369, 0.6856, 0.1829], ["O", 0.1341, 0.9089, 0.2651], ["Si", 0.0286, 0.8706, 0.1807], ["Si", 0.7369, 0.7523, 0.1151], ["Si", 0.501, 0.1401, 0.8082], ["O", 0.6802, 0.0942, 0.0861], ["Si", 0.3747, 0.949, 0.9573], ["O", 0.621, 0.6128, 0.6568], ["O", 0.7444, 0.1389, 0.533], ["O", 0.6426, 0.9362, 0.5651], ["O", 0.0029, 0.5296, 0.1696], ["Si", 0.7807, 0.2699, 0.513], ["O", 0.0603, 0.8716, 0.0439], ["Si", 0.5196, 0.9856, 0.6074], ["Si", 0.0256, 0.1827, 0.1774], ["Si", 0.1659, 0.0926, 0.9555], ["O", 0.9318, 0.6219, 0.3714], ["O", 0.7394, 0.5248, 0.4128], ["O", 0.2927, 0.0768, 0.6392], ["O", 0.9805, 0.3736, 0.9512], ["O", 0.8703, 0.5781, 0.5851], ["Si", 0.3279, 0.0848, 0.5076], ["Mg", 0.1832, 0.7322, 0.3154], ["O", 0.6696, 0.3494, 0.0274], ["Si", 0.9993, 0.5556, 0.6305], ["O", 0.1729, 0.3598, 0.3657], ["Si", 0.6939, 0.4221, 0.9115], ["O", 0.3364, 0.2173, 0.4639], ["O", 0.133, 0.2623, 0.6165], ["O", 0.444, 0.4756, 0.6814], ["O", 0.6018, 0.1662, 0.8941], ["O", 0.8225, 0.1438, 0.9118], ["Si", 0.3034, 0.3376, 0.4133], ["O", 0.7872, 0.4535, 0.2], ["O", 0.5987, 0.4036, 0.8116], ["O", 0.4493, 0.482, 0.1186], ["Si", 0.9834, 0.9805, 0.567], ["Mg", 0.5761, 0.2223, 0.0657], ["O", 0.9184, 0.2738, 0.5298], ["O", 0.3457, 0.8521, 0.8666], ["Mg", 0.1431, 0.4446, 0.2076], ["O", 0.0841, 0.1395, 0.0544], ["O", 0.6952, 0.8624, 0.1816], ["O", 0.4257, 0.2693, 0.0658], ["O", 0.0516, 0.8823, 0.6329], ["O", 0.0906, 0.7943, 0.8387], ["Si", 0.4864, 0.6047, 0.65], ["Mg", 0.2506, 0.2071, 0.7192], ["O", 0.9088, 0.9207, 0.8679], ["Si", 0.4315, 0.7032, 0.3922], ["Mg", 0.6821, 0.8361, 0.3499], ["Mg", 0.7105, 0.4752, 0.6798], ["Mg", 0.6947, 0.7621, 0.6253], ["O", 0.8547, 0.948, 0.5557], ["O", 0.9164, 0.9281, 0.2072], ["O", 0.4252, 0.6796, 0.7468], ["Si", 0.7455, 0.0107, 0.4988], ["Mg", 0.9148, 0.4001, 0.1135], ["O", 0.7056, 0.5472, 0.9453], ["O", 0.3949, 0.4321, 0.9049], ["Si", 0.4629, 0.4756, 0.2587], ["O", 0.6254, 0.6773, 0.1234], ["O", 0.1121, 0.1301, 0.2731], ["O", 0.9899, 0.475, 0.7439], ["O", 0.7615, 0.8008, 0.7599], ["O", 0.5303, 0.7822, 0.3393], ["Mg", 0.5311, 0.812, 0.166], ["Si", 0.376, 0.3918, 0.0423], ["O", 0.546, 0.0851, 0.6925], ["O", 0.4584, 0.8793, 0.6688], ["O", 0.2443, 0.4088, 0.0724], ["Si", 0.1683, 0.4792, 0.4416], ["O", 0.4471, 0.9011, 0.0598], ["O", 0.5933, 0.4415, 0.2759], ["Si", 0.0357, 0.8932, 0.9103], ["Si", 0.7236, 0.4289, 0.319], ["O", 0.9607, 0.2589, 0.7581], ["O", 0.7892, 0.7809, 0.9893], ["O", 0.0841, 0.02, 0.8718], ["O", 0.3148, 0.7649, 0.3836], ["O", 0.7176, 0.3471, 0.5969], ["O", 0.0653, 0.6672, 0.6592]]}, "run_times": ["r²SCAN and HSE06 on the channel's crystal in our DFT code (4 atoms): 11 s on 16 vCPUs (Intel Xeon).", "melt, quench and vibrations of the glass with PET-MAD, 6 runs (119 atoms): 2,478 to 2,575 s each on 4 vCPUs (AMD EPYC).", "r²SCAN relaxation of the glass in our DFT code, 6 runs (119 atoms): 84 to 289 s each on 16 vCPUs (AMD EPYC).", "levels of the glass in our DFT code, once with HSE06 and twice with dielectric-dependent PBE0, 6 runs (119 atoms): 257 to 471 s each on 16 vCPUs (AMD EPYC, Intel Xeon).", "melt and quench of the insulator on the channel with PET-MAD, 10 runs (304 atoms): 686 to 1,648 s each on 16 vCPUs (AMD EPYC, Intel Xeon).", "r²SCAN relaxation of the stack in our DFT code, 10 runs (394 atoms): 387 to 840 s each on 16 vCPUs (Intel Xeon)."]}